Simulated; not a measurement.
{"material": "amorphous C₅₁H₃₁Si₁₈ at 1.798 g/cm³", "nominal_atomic_percent": {"C": 51.0, "H": 31.0, "Si": 18.0}, "how_its_cells_were_made": "Learned potentials (NEPs) cooled 6 melts of about 129 atoms (starting temperature 3400 to 4000 K) at 7.4 to 32 K/ps, at the stated density. Of several coolings of each, the amorphous one of lowest energy was annealed by the learned potential PET-MAD. The amorphous ones were 3 from NEP89 and 3 from the NEP fitted to PBEsol. VASP, in r²SCAN+rVV10 without spin, then relaxed each glass's atoms at 0 K. Springs hindered gas molecules from forming while it was hot. The density is an input. So fast a quench leaves far more dangling bonds than a real film has, and the composition may really crystallise or unmix.", "cells": 5, "density": {"method": "It's an input.", "g_per_cm3": 1.8}, "pressure": {"method": "The static pressure at that density, in r²SCAN+rVV10 by our DFT code.", "known_error": "It was within 1.5 GPa of VASP's in 19 films. It depends on the quench, and isn't a prediction of a deposited film's stress.", "gpa": 0.2}, "thermal_conductivity": {"method": "Calculated by the harmonic theory of Allen and Feldman, in r²SCAN+rVV10 without spin, by our plane-wave PAW DFT code. That relaxed each cell's atoms again at its volume, to 0.003 eV/Å, and found its force constants by perturbation theory, at 500 eV and the k-point (¼, ¼, ¼). They were interpolated to 4×4×4 wavevectors. The long-ranged forces of the Born charges are left out in every cell, where the filled and empty levels at that k-point, which may be a defect's, lie within 0.5 eV, and the levels there are smeared by 0.05 eV. A mode's diffusivity sums its couplings to the others by the heat flux, and we gave that sum's delta function a Gaussian's standard deviation of 2 meV, which is four spacings of the lower half of the modes. The modes have Bose–Einstein statistics, and the structure is frozen at every temperature. Anharmonicity, the long free paths of sound waves, any electrons' heat and a film's interfaces are left out.", "known_error": "It failed its check, and can read far too low. For 17 films of silicon nitride, silicon and carbon at room temperature, it gave a median 0.7 of the measured value, and 0.4 to 1.0 for eight in ten. It told them apart no better than one constant does. Hydrogenated silicon came out at a third of the measured value, and a bulk diamond-like carbon at under a tenth. Three carbon films read 0.8 to 1.5 at room temperature, and 0.4 to 0.9 at 100 K.", "numerical_tests": "In tests on ten networks' cells, more k-points moved the value at 300 K by 1% or less, and the Born charges' forces by up to 3%. Twice the atoms raised silicon's by 11%. VASP's force constants, with our own sum, agreed within about 1% in one cell.", "cautions": ["Some of these results are doubtful; see the notes after them."], "at_300_k_w_per_m_k": 0.667, "its_standard_error_over_the_cells": 0.04, "by_cell_at_300_k_w_per_m_k": {"1": 0.697, "2": 0.589, "3": 0.785, "4": 0.579, "5": 0.682}, "thermal_diffusivity_at_300_k_mm2_per_s": 0.413, "by_temperature_w_per_m_k": {"100 K": 0.305, "150 K": 0.442, "200 K": 0.541, "250 K": 0.613, "300 K": 0.667, "400 K": 0.737, "500 K": 0.779, "600 K": 0.806}, "notes_on_the_results": {"cautions": ["In cells 2, 4 and 5, halving or doubling the Gaussian changes the value at 100 K by 12 to 20%."]}}, "minimum_thermal_conductivity": {"method": "Cahill and Pohl's formula, for comparison, with the speeds of sound from Voigt's averages of VASP's r²SCAN+rVV10 elastic constants. For those a learned potential proposed how the ions follow a strain.", "known_error": "For 17 films, the value at 300 K was a median 0.75 of the measured one, and 0.55 to 1.5 for eight in ten. It told them apart no better than one constant does.", "longitudinal_and_transverse_speeds_km_per_s": [7.69, 4.5], "at_300_k_w_per_m_k": 1.5, "at_high_temperature_w_per_m_k": 1.9}, "thermodynamics": {"method": "Our harmonic sums over the same r²SCAN+rVV10 modes of our DFT code, at constant volume.", "known_error": "They weren't checked against measurements. They leave out anharmonicity, expansion, the glass transition and the configurational entropy.", "heat_capacity_j_per_g_k": {"100 K": 0.236, "150 K": 0.411, "200 K": 0.583, "250 K": 0.746, "300 K": 0.896, "400 K": 1.15, "500 K": 1.33, "600 K": 1.48}, "vibrational_entropy_at_300_k_j_per_k_and_mole_of_atoms": 8.05, "zero_point_energy_mev_per_atom": 180.0}, "vibrations": {"method": "Our sums over the same harmonic r²SCAN+rVV10 modes and Allen–Feldman diffusivities of our DFT code, with the cells pooled. A participation ratio is 1 where all atoms share a mode's energy equally.", "known_error": "They weren't checked against measurements. In four cells of various glasses, VASP's wavenumbers agreed within about 5 cm⁻¹ (root mean square). So small a cell describes the lowest band poorly, and overstates a localised mode's participation ratio.", "columns": ["per cent of the modes", "their mean diffusivity in mm²/s", "per cent of the conductivity at 300 K", "their mean participation ratio at Γ"], "by_wavenumber_per_cm": {"0 to 200": [8.2, 0.854, 39.8, 0.26], "200 to 400": [15.3, 0.5, 37.8, 0.3], "400 to 600": [13.5, 0.288, 14.8, 0.29], "600 to 800": [14.8, 0.149, 5.5, 0.23], "800 to 1000": [13.1, 0.074, 1.5, 0.13], "1000 to 1200": [9.9, 0.047, 0.4, 0.1], "1200 to 1400": [8.1, 0.039, 0.1, 0.08], "1400 to 1600": [6.0, 0.028, 0.0, 0.06], "1600 to 1800": [0.8, 0.019, 0.0, 0.04], "2000 to 2200": [0.7, 0.0, 0.0, 0.01], "2200 to 2400": [0.2, 0.0, 0.0, 0.01], "2600 to 2800": [0.1, 0.0, 0.0, 0.01], "2800 to 3000": [2.5, 0.001, 0.0, 0.01], "3000 to 3200": [6.6, 0.002, 0.0, 0.01], "3200 to 3400": [0.3, 0.0, 0.0, 0.01]}}, "notes_on_the_results": {"remarks": ["At this density 1 of the 6 melts ended with a large hole, or with no network that runs through the cell in all three directions, and is left out."]}, "run_times": ["r²SCAN+rVV10 relaxation, perturbation theory and Allen–Feldman sums in our DFT code, 5 runs (128 to 130 atoms): 671 to 768 s each on 16 vCPUs (AMD EPYC)."]}